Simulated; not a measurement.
{"formula": "MgSO4", "space_group": "F-43m", "property": "spin–orbit splittings at the band edges", "method": {"name": "r²SCAN with spin–orbit coupling", "program": "dft", "known_error": "In our tests on 11 semiconductors with no atom heavier than tellurium, r²SCAN's split-off energies were typically 5% under the measured ones (in Carrier and Wei, arXiv:cond-mat/0403409), while its gaps are usually too narrow, and its spin splittings have had only one test against measurement (Sakano et al., arXiv:1205.3005)."}, "notes": ["The bands, and so the gap, were made self-consistent with spin–orbit coupling, with no atom moved.", "The remaining notes are on the crystal's structure and ground state.", "The gap in r²SCAN is typically 20 to 30% too narrow, by our tests."], "values": {"r²SCAN_gap_without_the_coupling_eV": 6.06, "r²SCAN_gap_with_the_coupling_eV": 6.05, "valence_top_at": "Γ", "conduction_bottom_at": "Γ", "valence_spin_splitting_meV": 0, "conduction_spin_splitting_meV": 0, "conduction_spin_splitting_coefficient_α_eV_Å": "under 0.05"}, "structure": {"cell": {"a": 7.804}, "sites": [["Mg", "4a", 0, 0, 0], ["S", "4c", 0.25, 0.25, 0.25], ["O", "16e", 0.1416, 0.1416, 0.1416]], "relaxed_in": "r²SCAN", "starting_structure": "a calculated one from the Open Quantum Materials Database"}, "ground_state": {"method": "r²SCAN", "program": "dft", "energy_above_hull_meV_per_atom": 79, "magnetic_order": "none"}, "notes_on_the_results": {"notes": ["Without the coupling, neither edge is a threefold level that lies clear of the other bands, so no split-off energy is given.", "Spins at the valence edge: the band's two branches lie within 1 meV of each other. At Γ the level is fourfold, or nearly, so no one linear coefficient describes it.", "Spins at the conduction edge: the band's two branches lie within 1 meV of each other. Near Γ they have no splitting that is linear in k, or one with a coefficient under 0.05 eV Å.", "The remaining notes are on the crystal's structure and ground state.", "The crystal lies 79 meV per atom above another structure of this formula, a measured one (COD 2300128) in space group Cmcm."]}, "run_times": {"this_property": ["r²SCAN+SOC single point with band energies (6 atoms, 4×4×4 k-mesh, with a search for the band edges over many further k-points): 7 s on 16 vCPUs (AMD EPYC)."]}}